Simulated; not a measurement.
{"formula": "La3CoGa", "space_group": "C2/m", "property": "relaxed structure and formation energy", "method": {"name": "r²SCAN", "program": "dft", "known_error": "On alloys and other crystals with few anions or none in our tests, it missed measured formation enthalpies by 0.05 eV per atom and volumes by 1.5% on average. Its competing phases and elements may have used any of our builds. Put on one zero, their energies agreed within 0.13 meV per atom in nine of ten, but about one magnetic run in fifty ended in another state."}, "notes": ["A learned potential took the relaxation's first steps, and DFT finished it. No distortion of lower symmetry was looked for, except any that an order of spins or orbitals brings, so the crystal may be unstable against one.", "The hull is built from a list of measured and predicted phases of these elements, in the same method. Most of those were relaxed by a learned potential and then loosely by DFT, which in a few left the potential's cell as it was.", "In our tests the cohesive energies of 22 transition metals missed by 0.4 eV per atom on average, and a compound carries its elements' errors in proportion.", "The states at the Fermi level are averaged over about 0.1 eV.", "A label such as La1 counts that element's sites, in the structure's order.", "The formation energy is relative to double hcp La, ferromagnetic fcc Co (lower in r²SCAN than its usual form) and α-Ga.", "Our list of phases has no other structure of this formula, so none was compared.", "r²SCAN puts the magnetic metals Cr, Fe and Co too low in energy beside many of their compounds, so one that has been made can seem unstable, most of all where that element is among its competing phases. In our tests, the formation energies of CoSb, Co₂P, Zr₂Co, HfCo₂, FeGe, FeSi and Cr₃Si lay about 0.1 to 0.2 eV per atom above measured ones, but those of Pt's alloys with Cr or Fe (CrPt₃, FePt, FePt₃ and Fe₃Pt) lay about as far below."], "structure": {"cell": {"a": 11.387, "b": 5.266, "c": 9.781, "beta": 112.81}, "sites": [["La", "4i", 0.1168, 0, 0.2586], ["La", "4i", 0.1521, 0, 0.6345], ["La", "4i", 0.3738, 0, 0.0744], ["Co", "4i", 0.0842, 0, 0.9362], ["Ga", "4i", 0.4224, 0, 0.5679]], "relaxed_in": "r²SCAN", "before_relaxation": {"source": "a calculated one from the Alexandria database", "space_group": "C2/m", "cell": {"a": 11.523, "b": 5.338, "c": 9.505, "beta": 112.17}, "sites": [["La", "4i", 0.1198, 0, 0.2606], ["La", "4i", 0.1521, 0, 0.6407], ["La", "4i", 0.3742, 0, 0.0763], ["Co", "4i", 0.0958, 0, 0.9422], ["Ga", "4i", 0.4165, 0, 0.5639]]}}, "values": {"formation_energy_eV_per_atom": -0.25, "energy_above_hull_meV_per_atom": 79, "cohesive_energy_eV_per_atom": 4.12, "band_gap_eV": 0.0, "states_at_fermi_level_per_eV_per_atom": 0.72, "unenhanced_sommerfeld_coefficient_mJ_per_K2_per_mol_of_atoms": 1.69, "density_g_per_cm3": 6.7, "volume_Å3_per_atom": 27.03, "magnetic_order": "none", "dimensions_of_bonding": 3, "is_polar": false, "nearest_neighbours_Å": {"La–Co": 2.34, "Ga–Ga": 2.59, "La–Ga": 3.2}, "neighbours": {"La1": "2 Co at 2.34 and 3.03 Å, 3 Ga (2 at 3.26 and 1 at 3.62 Å) and 7 La at 3.54 to 3.99 Å", "La2": "5 Ga (2 at 3.20, 1 at 3.38 and 2 at 3.59 Å), 1 Co at 3.33 Å and 8 La at 3.44 to 4.06 Å", "La3": "3 Co (2 at 2.69 and 1 at 3.04 Å, the nearest two 157° apart), 1 Ga at 3.37 Å and 9 La at 3.69 to 4.06 Å", "Co": "6 La (1 at 2.34, 2 at 2.69 and 3 at 3.03 to 3.33 Å) and 1 Co at 2.66 Å", "Ga": "1 Ga at 2.59 Å and 9 La at 3.20 to 3.62 Å"}, "lowest_mixture_of_other_formulas": [{"formula": "La8CoGa3", "space_group": "P6_3mc", "share_of_atoms": 0.4, "formation_energy_eV_per_atom": -0.391, "structure_is_by_analogy": true}, {"formula": "LaCo", "space_group": "P6_3/mmc", "share_of_atoms": 0.333, "formation_energy_eV_per_atom": -0.07, "structure_is_from": "our own calculations"}, {"formula": "La5Ga3", "space_group": "P4/ncc", "share_of_atoms": 0.267, "formation_energy_eV_per_atom": -0.557, "structure_is_from": "the Materials Project"}], "energy_above_that_mixture_meV_per_atom": 79}, "notes_on_the_results": {"notes": ["The relaxed crystal is itself among the listed phases, one from Alexandria.", "No lower state came from starting with parallel or opposed spins."]}, "run_times": {"relaxation_and_ground_state": ["The learned potential PET-OMat, first guess at the structure, which DFT may not use (10 atoms): 12 s on 4 vCPUs (AMD EPYC).", "r²SCAN single point, 3 runs (10 atoms): from 23 s (192 k-points, light settings) to 56 s (50 k-points, spin-polarised) on 4 vCPUs (AMD EPYC), summing to 1.7 min.", "r²SCAN single point, 14 runs: from 16 s (10 atoms, 192 k-points, spin-polarised, light settings) to 45 s (20 atoms, 96 k-points, spin-polarised, light settings) on 16 vCPUs (AMD EPYC), summing to 6.5 min.", "r²SCAN relaxation (10 atoms, 192 k-points, 8 steps): 28 s on 16 vCPUs (AMD EPYC).", "r²SCAN single point with band energies (10 atoms, 192 k-points, bands at 252 k-points): 33 s on 16 vCPUs (AMD EPYC).", "Together these used 2.1 vCPU-hours."]}}